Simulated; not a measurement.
{"formula": "C16H28N2O5S", "space_group": "P1", "property": "spin–orbit splittings at the band edges", "method": {"name": "r²SCAN with spin–orbit coupling", "program": "dft", "known_error": "In our tests on 11 semiconductors with no atom heavier than tellurium, r²SCAN's split-off energies were typically 5% under the measured ones (in Carrier and Wei, arXiv:cond-mat/0403409), while its gaps are usually too narrow, and its spin splittings have had only one test against measurement (Sakano et al., arXiv:1205.3005)."}, "notes": ["The bands, and so the gap, were made self-consistent with spin–orbit coupling, with no atom moved.", "Coordinates of k are in the reciprocal axes of the conventional cell.", "The remaining notes are on the crystal's structure and ground state.", "In a crystal of molecules, the gap in r²SCAN+rVV10 was typically 35 to 45% narrower than by G₀W₀ in our tests."], "caution": "The crystal's structure or ground state is in some doubt; see the notes after the results.", "values": {"r²SCAN_gap_without_the_coupling_eV": 5.08, "r²SCAN_gap_with_the_coupling_eV": 5.08, "valence_top_at": "near k = (0.33, 0.5, −0.33)", "conduction_bottom_at": "zone-boundary point k = (0.5, −0.5, 0.5)", "valence_spin_splitting_meV": 1, "conduction_spin_splitting_meV": 0, "conduction_spin_splitting_coefficient_α_eV_Å": "under 0.05"}, "structure": {"cell": {"a": 5.952, "b": 8.742, "c": 9.759, "alpha": 118.19, "beta": 93.89, "gamma": 96.07}, "sites": [["C", "1a", 0, 0, 0], ["C", "1a", -0.042, 0.376, 0.5613], ["C", "1a", 0.0333, 0.2764, 0.3997], ["C", "1a", 0.0417, 0.3062, 0.6687], ["C", "1a", 0.1245, 0.7583, 0.1438], ["C", "1a", 0.1528, 0.8593, 0.9355], ["C", "1a", 0.2253, 0.7812, 0.2992], ["C", "1a", 0.2823, 0.8405, 0.07], ["C", "1a", 0.4202, 0.9609, 0.5359], ["C", "1a", 0.4562, 0.7331, 0.0012], ["C", "1a", 0.5113, 0.3188, 0.1101], ["C", "1a", 0.5558, 0.8103, 0.4469], ["C", "1a", 0.7327, 0.4496, 0.1535], ["C", "1a", 0.7009, 0.372, 0.5455], ["C", "1a", 0.7595, 0.1893, 0.9433], ["C", "1a", 0.896, 0.0402, 0.876], ["H", "1a", -0.0164, 0.33, 0.3235], ["H", "1a", 0.0303, 0.0768, 0.8208], ["H", "1a", -0.0473, 0.1392, 0.3453], ["H", "1a", -0.0231, 0.368, 0.7813], ["H", "1a", -0.0145, 0.1641, 0.6108], ["H", "1a", 0.1023, 0.1197, 0.094], ["H", "1a", 0.0728, 0.6181, 0.0632], ["H", "1a", 0.1091, 0.7115, 0.3415], ["H", "1a", 0.2177, 0.278, 0.4085], ["H", "1a", 0.2835, 0.9022, 0.882], ["H", "1a", 0.228, 0.3286, 0.691], ["H", "1a", 0.3685, 0.9709, 0.1597], ["H", "1a", 0.3186, 0.9345, 0.6141], ["H", "1a", 0.3766, 0.3453, 0.0457], ["H", "1a", 0.4471, 0.3165, 0.2113], ["H", "1a", 0.5261, 0.0895, 0.6014], ["H", "1a", 0.5564, 0.7211, 0.4962], ["H", "1a", 0.7081, 0.5487, 0.1187], ["H", "1a", 0.7323, 0.8555, 0.4429], ["H", "1a", 0.6531, 0.4466, 0.4874], ["H", "1a", 0.6168, 0.2359, 0.473], ["H", "1a", 0.6365, 0.4256, 0.6587], ["H", "1a", 0.69, 0.2189, 0.852], ["H", "1a", 0.8001, 0.5126, 0.2776], ["H", "1a", 0.7859, 0.9243, 0.7819], ["H", "1a", 0.8637, 0.9609, 0.0519], ["H", "1a", 0.8657, 0.6598, 0.8299], ["H", "1a", 0.9692, 0.8176, 0.1625], ["O", "1a", 0.2733, 0.961, 0.4142], ["O", "1a", 0.4384, 0.721, 0.2898], ["O", "1a", 0.576, 0.1509, 0.0129], ["O", "1a", 0.8934, 0.3428, 0.0654], ["O", "1a", 0.9817, 0.6721, 0.5419], ["N", "1a", 0.0307, 0.6886, 0.8166], ["N", "1a", 0.5863, 0.6452, 0.9348], ["S", "1a", 0.1028, 0.6059, 0.6374]], "relaxed_in": "r²SCAN+rVV10", "starting_structure": "a measured one from the Crystallography Open Database"}, "ground_state": {"method": "r²SCAN+rVV10", "program": "dft", "energy_above_hull_meV_per_atom": 203, "magnetic_order": "none"}, "notes_on_the_results": {"notes": ["Without the coupling, neither edge is a threefold level that lies clear of the other bands, so no split-off energy is given.", "Spins at the valence edge: the band's two branches lie within 1 meV of each other. The edge is a valley away from the k-points at which time reversal makes them meet, so it has no linear coefficient.", "Spins at the conduction edge: the band's two branches lie within 1 meV of each other. Near the zone-boundary point k = (0.5, −0.5, 0.5) they have no splitting that is linear in k, or one with a coefficient under 0.05 eV Å. The fit gives about 0.007, which is too small to be resolved here.", "The remaining notes are on the crystal's structure and ground state.", "The crystal's relaxation moved far from the starting structure.", "Its volume ends 6% smaller than in the measured structure from which it began. The calculation leaves out thermal and zero-point expansion."]}, "run_times": {"this_property": ["r²SCAN single point, 2 runs (52 atoms): 8 s (24 k-points) and 37 s (96 k-points) on 16 vCPUs.", "r²SCAN single point with band energies, 2 runs (52 atoms, 24 k-points): 20 s (bands at 38 k-points) and 39 s (bands at 118 k-points) on 16 vCPUs (AMD EPYC).", "r²SCAN+SOC single point with band energies (52 atoms, 24 k-points, with a search for the band edges over many further k-points): 99 s on 16 vCPUs (AMD EPYC).", "Together these used 54 vCPU-minutes."]}}